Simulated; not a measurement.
{"formula": "Nb2Co2GaBi", "space_group": "I-42d", "property": "effective masses", "method": {"name": "r²SCAN without spin–orbit coupling or phonons, as the bare bands' conductivity masses, averaged over each edge's carriers at 300 K", "program": "The DFT code and BoltzTraP2 26.3.1", "known_error": "We have no test on the edges of a gap that may lie between d levels, whose masses depend strongly on the functional."}, "notes": ["A carrier's mass is the harmonic mean over directions.", "The distance to the next band is the least at one k-point, among the states within 0.1 eV of the edge.", "Spin–orbit coupling on its heavy atoms can change the masses markedly.", "Spin–orbit coupling splits a degenerate valence top, and can make the holes' density-of-states mass lighter.", "The remaining notes are on the crystal's structure and ground state.", "r²SCAN puts the magnetic metals Cr, Fe and Co too low in energy beside many of their compounds, so one that has been made can seem unstable, most of all where that element is among its competing phases.", "In an intermetallic compound, boride, carbide or silicide of a transition metal, the gap in r²SCAN can be too wide as well as too narrow."], "structure": {"cell": {"a": 5.888, "c": 11.726}, "sites": [["Nb", "8c", 0, 0, 0.2403], ["Co", "8d", 0.2376, 0.25, 0.125], ["Ga", "4a", 0, 0, 0], ["Bi", "4b", 0, 0, 0.5]], "relaxed_in": "r²SCAN", "starting_structure": "a calculated one from the Open Quantum Materials Database"}, "values": {"electron_mass_mₑ": 1.4, "electron_masses_by_direction_mₑ": {"in the ab plane": 1.3, "along c": 1.4}, "electron_density_of_states_mass_mₑ": 2.2, "effective_density_of_conduction_states_at_300_K_per_cm3": 8.2e+19, "conduction_bottom_at": "Γ", "distance_to_the_next_conduction_band_eV": 0.0, "hole_mass_mₑ": 1.3, "hole_masses_by_direction_mₑ": {"in the ab plane": 1.1, "along c": 1.9}, "hole_density_of_states_mass_mₑ": 2.5, "effective_density_of_valence_states_at_300_K_per_cm3": 9.9e+19, "valence_top_at": "Γ", "distance_to_the_next_valence_band_eV": 0.0}, "ground_state": {"method": "r²SCAN", "program": "dft", "energy_above_hull_meV_per_atom": 74, "magnetic_order": "none"}, "notes_on_the_results": {"notes": ["Two bands meet at the valence top, to within 5 meV."]}, "run_times": {"this_property": ["r²SCAN single point with band energies, 2 runs (12 atoms, 75 k-points): 18 s (bands at 30 k-points) and 30 s (bands at 79 k-points) on 4 vCPUs (AMD EPYC).", "r²SCAN single point with band energies, 4 runs (12 atoms, 75 k-points): from 23 s (bands at 178 k-points) to 43 s (bands at 320 k-points) on 16 vCPUs (AMD EPYC), summing to 2.2 min.", "BoltzTraP2, band interpolation and Boltzmann transport (12 atoms, 14 bands, 511 irreducible k-points): 26 s on 4 vCPUs (AMD EPYC).", "Together these used 40 vCPU-minutes."]}}